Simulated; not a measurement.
{"film": "amorphous InGaZnO₄ of low density (5.24 g/cm³)", "defect": "one H in an oxygen vacancy", "method": "Plane-wave PAW DFT in VASP 6.6.1, with the potentials In_d, Ga_d_GW, Zn, O and H, at 450 eV, in a periodic amorphous cell of about 72 metal atoms, made self-consistent at the one k-point (¼, ¼, ¼). Each run begins with a rough one in PBEsol, which in a charged cell gives a BRMIX warning, as it starts from neutral atoms. Every run is a single point at a structure that r²SCAN relaxed in our DFT code, in a cell that a learned potential had quenched. A defect's structure is a minimum from a search about one site. It needn't be the lowest there, nor its charge the stable one. The cell has one defect for about 100 O, and a uniform background cancels any charge. Its O are matched to the perfect film's by the least movement, which also names any vacant site, and a distance from the defect is from the nearest of that site and its H. r²SCAN and LAK are meta-GGAs, and HSE06 is a screened hybrid. A shift is a core electron's binding energy, as XPS sees it, less its element's mean in the perfect cell. An initial-state shift has no hole, and is that of the depth of r²SCAN's 1s level, for the metals too. A shift with the hole comes from the cost in total energy of taking an electron from one atom's O 1s, In 3d, Ga 2p or Zn 2p shell and out of the cell, while the valence electrons relax, without spin, and the atoms and the other core electrons are held. That cost less the 1s level's depth is set against its mean over eight O, or two atoms of that metal, drawn at random from the perfect cell, and the difference is added to the initial-state shift. A defect's cell is aligned with the perfect one on the levels of the half of the atoms that lie furthest from the defect. The atoms described are any hydroxyl's O, the nearest metal to any H on metal and, where electrons are trapped, the nearby metal or pair of metals whose spheres gain most s electrons in r²SCAN. Beside an H, those must also match the metals that hold the electrons in our DFT code. If that leaves no O or no metal, the most changed one is added, which is that within 4 Å whose 1s level the defect moves most, up or down. In, Ga and Zn count as bonded to O within 2.65, 2.35 and 2.5 Å, and to H within 2.45, 2.2 and 2.25, and H to O within 1.3.", "film's_making": "The film is modelled by 8 cubic, periodic and stoichiometric cells of 168 atoms, with no surface and no hydrogen of their own. A learned potential cooled each from a melt, at 10 K/ps from 1,900 to 700 K, in a swollen box that it then released, which left it less dense, with wider voids. r²SCAN relaxed the cells to zero pressure, though a cube keeps a shear stress of about 1 GPa, and aged them: it put a vacancy (neutral, and +2) or a proton at each O, or a hydride beside each metal atom, relaxed, undid that and relaxed again, and kept any form that was over 0.04 eV lower with no O–O or metal–metal bond. A wider search can still find lower ones. A sputtered or ALD film isn't made so, and its structure may differ.", "known_errors": "An initial-state shift can have the wrong sign beside a defect: in our first 450 or so defects, r²SCAN's hole added 0.4 to 1.0 eV at a hydroxyl, and took 0.3 to 1.0 eV from a metal with trapped electrons, 0.2 ± 0.1 from a hydride's metal and 0.1 ± 0.2 from an O beside a vacancy. Beside a charged defect that was alone, with no free carriers, the shifts would be roughly 0.2 eV higher for each positive charge and lower for each negative one, which can be 100% of them, and that isn't added. The few drawn atoms leave the zero of the shifts with a hole unsure by about 0.04 eV, or 8% of a shift of 0.5 eV. In five defects' cells, a cutoff of 600 eV or four k-points moved r²SCAN's shifts by at most 0.01 eV, or 2% of their mean size. Between gases, such shifts were within about 5% of those of PySCF with all electrons, though each metal had only two or three gases. No larger cell was tried, and no second code has repeated a film.", "lab_check": "Against hydroxyls' measured O 1s shifts in eight crystalline hydroxides and oxyhydroxides, r²SCAN's were 14% (0.16 eV) off on average, mostly too small, which passes our bar of 25%. LAK's and HSE06's were 12% off. In amorphous InGaZnO₄, ZnGa₂O₄ and ZnAl₂O₄, seven separations of O 1s from a metal's line, less the same in that metal's own oxide, were 92% (0.23 eV) off in r²SCAN, which misses that bar, though the sources themselves scatter by 0.1 to 0.3 eV. The shifts of metal–metal bonds in GaSe and InSe had the right sign and were 33% too small, but are too few for a test. No shift at a vacancy or a hydride was checked.", "series": "XPS shifts: single H atoms in oxygen vacancies in amorphous InGaZnO₄ of low density (5.24 g/cm³)", "cell": {"name": "cell 2, site 87", "atoms_with_no_defect": "In24 Ga24 Zn24 O96", "side_Å": 13.11, "film's_density_g/cm³": 5.24}, "charge": "+1", "hydrogen_is": "H on metal", "metals_about_the_vacant_site_in_the_perfect_film": "In2Zn", "atoms_within_4_Å_of_the_defect_or_described_below,_by_their_numbers_in_this_cell,_xyz_in_Å": "the vacant site: 0.30 -0.34 -0.23; H 167: 0.00 0.00 0.00; In 1: -1.67 -0.78 0.24; In 0: 1.09 1.53 -0.47; Zn 63: 0.25 -1.40 -2.20; O 140: 1.68 0.05 -2.28; O 102: -1.01 -2.39 -1.02; O 132: -0.39 -0.76 2.57; O 124: -0.81 2.55 -0.88; O 81: -1.01 0.09 -2.75; Zn 64: 0.84 0.79 2.66; O 101: 2.18 -0.51 1.99; O 127: 1.29 2.31 1.47; O 77: -2.81 0.87 1.04; Ga 28: 1.12 -1.95 2.37; O 104: 1.12 -3.27 1.15; O 164: 3.35 1.38 -0.42; Zn 50: -2.10 1.64 -2.34; O 158: -2.30 -2.24 1.65; Zn 51: -0.16 -3.93 -0.14; O 80: -3.53 -1.00 -1.02; O 122: 1.58 2.64 -2.24; In 14: 0.56 1.34 -3.66; In 2: -2.48 2.90 0.36; Ga 24: 3.35 0.94 -2.26", "atoms": [{"line": "O 1s of atom 102", "is": "the most changed O within 4 Å", "neighbours_(and_how_many_O_each_metal_has)": "Zn at 1.97 Å (4 O), Zn at 1.99 Å (4 O), In at 2.15 Å (4 O), In at 2.20 Å (6 O)", "from_the_defect_Å": 2.56, "in_the_perfect_film": "Zn at 1.93 Å (4 O), In at 2.10 Å (6 O), Zn at 2.11 Å (5 O), In at 2.16 Å (5 O)", "moved_from_there_Å": 0.18, "initial-state_shift_in_r²SCAN_eV": 0.32, "of_which_the_change_from_the_perfect_film_eV": 0.63, "shift_with_the_hole_eV": {"r²SCAN": 0.11, "LAK": 0.08, "HSE06": 0.09}}, {"line": "In 3d of atom 1", "is": "the nearest metal to an H on metal", "neighbours": "O at 2.12, 2.15, 2.16 and 2.25 Å; H at 1.86 Å; nearest metal Zn at 2.97 Å", "from_the_defect_Å": 1.86, "in_the_perfect_film": "O at 2.05, 2.13, 2.16, 2.19 and 2.30 Å; nearest metal Zn at 2.99 Å", "moved_from_there_Å": 0.06, "initial-state_shift_in_r²SCAN_eV": 0.64, "of_which_the_change_from_the_perfect_film_eV": 0.48, "shift_with_the_hole_eV": {"r²SCAN": 0.41, "LAK": 0.46, "HSE06": 0.41}}], "other_atoms_within_4_Å": {"columns": "the atom (and its neighbours), its distance from the defect in Å, its initial-state shift in r²SCAN, and the change in that from the perfect film, in eV", "rows": ["In 0 (5 O and 1 H, was 5 O) 1.94 0.30 0.54", "Zn 63 (4 O, was 5 O) 2.24 0.15 0.60", "O 140 (In2GaZn, was InGaZn2) 2.50 0.05 0.50", "O 132 (Ga2Zn) 2.71 0.47 0.19", "O 124 (In3Zn) 2.81 -0.27 0.03", "O 81 (In2Zn2) 2.87 -0.05 0.24", "Zn 64 (4 O) 2.90 0.20 0.11", "O 101 (Ga2Zn) 2.91 -0.05 0.22", "O 127 (In2Zn2) 3.02 -0.09 0.01", "O 77 (In2Zn2) 3.12 0.58 0.02", "Ga 28 (4 O) 3.17 0.06 0.15", "O 104 (Ga2Zn) 3.35 0.13 0.11", "O 164 (InGa2Zn) 3.50 -0.21 -0.01", "Zn 50 (5 O) 3.55 0.11 -0.03", "O 158 (InGa2) 3.61 0.10 0.03", "Zn 51 (4 O) 3.62 -0.24 0.15", "O 80 (In3Zn) 3.80 -0.18 0.10", "O 122 (In3) 3.80 -0.50 -0.18", "In 14 (6 O) 3.83 0.15 0.29", "In 2 (6 O) 3.83 -0.06 0.01", "Ga 24 (4 O) 3.88 0.22 0.21"]}, "initial-state_shifts_in_r²SCAN_of_the_cell's_95_O": {"mean_change_from_the_perfect_film_of_the_13_within_4_Å_eV": 0.14, "greatest_eV": {"here": 0.94, "at_the_same_sites_in_the_perfect_film": 0.97}, "number_over_+0.8_eV": {"here": 1, "at_the_same_sites_in_the_perfect_film": 1}}, "rough_addition_to_the_shifts_beside_the_defect_if_it_were_alone,_with_no_background_or_free_carriers,_as_a_point_charge_in_the_film's_calculated_static_permittivity_eV": 0.26, "mean_seconds_for_one_hole_on_16_vCPUs,_with_the_last_two_starting_from_r²SCAN's_orbitals": {"the start in PBEsol": 284, "r²SCAN": 382, "LAK": 526, "HSE06": 2690}, "run_times": ["r²SCAN ground state, with core levels and field gradients, in VASP, 2 runs (168 atoms): 569 to 1,088 s each on 16 vCPUs (AMD EPYC, Intel Xeon).", "single points with a core hole in r²SCAN, then LAK, then HSE06, in VASP, 2 runs (168 atoms): 3,845 to 3,920 s each on 16 vCPUs (AMD EPYC, Intel Xeon).", "LAK ground state, with core levels and field gradients, in VASP (168 atoms): 866 s on 16 vCPUs (Intel Xeon).", "HSE06 ground state, with core levels and field gradients, in VASP (168 atoms): 2,807 s on 16 vCPUs (Intel Xeon)."]}